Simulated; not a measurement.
{"formula": "Cd5SeS4", "space_group": "R3m", "property": "surface energy and band edges", "of": {"face": "(0 1 -1 2)", "terminations": ["Cd, with Se at 0.37 Å beneath it as cut", "S, with Cd at 0.35 Å, S at 0.72 Å, Cd at 1.08 Å, S at 1.45 Å, Cd at 1.80 Å and S at 2.17 Å beneath it as cut"]}, "method": {"name": "r²SCAN+rVV10 on a slab", "program": "dft"}, "notes": ["The cut breaks 5.6 Cd–S (2.54 Å) and 2.8 Cd–Se (2.61 Å) bonds per nm², for the two new faces together.", "The slab's two sides differ, so its energy and stress are their means, and any pair of numbers is in the order of the terminations.", "The slab is bare and stoichiometric. A learned potential (PET-OMat) chose its cut.", "The remaining notes are on the crystal's structure and ground state.", "The gap in r²SCAN+rVV10 is typically 20 to 30% too narrow, by our tests."], "caution": "Some of these results are doubtful; see the notes after them.", "structure": {"cell": {"a": 4.171, "c": 51.13}, "sites": [["Cd", "3a", 0, 0, 0], ["Cd", "3a", 0, 0, 0.1965], ["Cd", "3a", 0, 0, 0.3987], ["Cd", "3a", 0, 0, 0.5955], ["Cd", "3a", 0, 0, 0.7976], ["Se", "3a", 0, 0, 0.6471], ["S", "3a", 0, 0, 0.0494], ["S", "3a", 0, 0, 0.2461], ["S", "3a", 0, 0, 0.4483], ["S", "3a", 0, 0, 0.8472]], "relaxed_in": "r²SCAN+rVV10", "starting_structure": "a calculated one from the Alexandria database", "slab": {"atoms": 50, "thickness_A": 17.9, "surface_cell": {"a": 4.17, "b": 17.21, "gamma": 90.0}}}, "values": {"mean_surface_energy_J_per_m2": null, "ionisation_energy_eV": null, "electron_affinity_eV": null}, "ground_state": {"method": "r²SCAN+rVV10", "program": "dft", "energy_above_hull_meV_per_atom": 7, "magnetic_order": "none"}, "notes_on_the_results": {"notes": ["As cut, the slab seems to have an electric field inside, from a polar cut or from charge that passes between its sides, and it wasn't relaxed. Another termination of this face needn't have one. Such a field tilts a slab's levels, and makes its energy depend on its thickness. So its figures are unreliable, and none is given as a value."], "on_the_method": {"known_error": "None applies, since it gives no value."}}, "run_times": {"this_property": ["The learned potential PET-OMat, first guess at the structure, which DFT may not use (10 atoms): 8 s on 4 vCPUs (AMD EPYC).", "The learned potential PET-OMat, screening and relaxations of candidate slabs, 4 runs (at most 128 atoms): from 33 s (1 face) to 3.3 min (14 faces) on 16 vCPUs (Intel Xeon), summing to 6.3 min.", "r²SCAN+rVV10 relaxation in a fixed cell, 4 runs (cell with vacuum): from 32 s (50 atoms, 3 k-points, 4 steps) to 81 s (80 atoms, 4 k-points, 4 steps) on 16 vCPUs (AMD EPYC), summing to 4.2 min.", "r²SCAN+rVV10 single point, 17 runs: from 20 s (50 atoms, 2 k-points, cell with vacuum) to 6.5 min (80 atoms, 32 k-points, cell with vacuum) on 16 vCPUs (AMD EPYC), summing to 36 min.", "r²SCAN+rVV10 single point, 4 runs (10 atoms): from 17 s (60 k-points) to 31 s (72 k-points) on 4 vCPUs, summing to 93 s.", "r²SCAN+rVV10 single point with band energies, 2 runs (80 atoms, cell with vacuum): 3.4 min (5 k-points, bands at 15 k-points) and 7.6 min (6 k-points, bands at 17 k-points) on 16 vCPUs (AMD EPYC).", "r²SCAN+rVV10 single point with band energies, 2 runs (10 atoms, bands at 1 k-point): 11 s (25 k-points) and 21 s (100 k-points) on 4 vCPUs.", "HSE06 single point (10 atoms, 100 k-points): 48 s on 16 vCPUs (AMD EPYC).", "HSE06 single point, 2 runs (50 atoms, cell with vacuum): 15 min (2 k-points) and 31 min (3 k-points) on 16 vCPUs (AMD EPYC).", "Together these used 28 vCPU-hours.", "These runs were for 6 cuts of its faces together."]}}